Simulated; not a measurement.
{"series": "Zn between the atoms in different crystals, at a charge of +2, as a scatterer of heat", "what_changes": "the host, in order of its own conductivity", "about": "These values are gathered from the members' own records, and the series may have further members that aren't given here. A pair of members is compared in the methods that have both. The methods disagree on it if two put it in opposite orders, each by more than any stated margin, and it's otherwise too close to tell if one is within that margin. Signs are counted likewise. A percentage is null where the mean size is within the margin. Agreement between methods doesn't show that they're right.", "quantities": [{"quantity": "the thermal resistivity that 1e20 defects per cm³ add at 300 K, in m K/kW", "methods_and_checks": ["Each value is from VASP's force constants in that method, our T-matrix for one defect, and phono3py's Boltzmann equation, with our own sum over the three lowest branches. HSE06 and PBEsol take part of their force constants from r²SCAN, so the three aren't independent. Scattering by free carriers is left out, and for dopants that give them the measured added resistivity is typically four times r²SCAN's. For other impurities r²SCAN's is typically off by a factor of 1.6, either way. Both missed our pass mark of 1.5. Defects nearly always lower the conductivity, so the tally of signs says little here."], "members": [{"member": "In2O3", "r²SCAN": 41.5, "HSE06": 37.9, "PBEsol": 43.3}, {"member": "α-Ga2O3", "r²SCAN": 15.0, "HSE06": 16.4, "PBEsol": 16.8}, {"member": "β-Ga2O3", "r²SCAN": 20.8, "HSE06": 21.9, "PBEsol": 21.5}, {"member": "InAs", "r²SCAN": 23.3}, {"member": "Al2O3", "r²SCAN": 8.92, "HSE06": 9.11, "PBEsol": 9.43}, {"member": "GaAs", "r²SCAN": 16.8, "HSE06": 15.5, "PBEsol": 18.0}, {"member": "MgO", "r²SCAN": 16.6, "HSE06": 17.5, "PBEsol": 17.7}, {"member": "AlAs", "r²SCAN": 16.5, "HSE06": 16.1, "PBEsol": 16.3}, {"member": "GaP", "r²SCAN": 16.2, "HSE06": 15.0, "PBEsol": 15.5}, {"member": "AlP", "r²SCAN": 12.7, "HSE06": 12.8, "PBEsol": 13.2}, {"member": "β-Si3N4", "note": "It's rough in every method, for a reason that its own record gives. Our conductivity of pure β-Si3N4 is 1.5 to 2 times the measured one.", "r²SCAN": 2.78, "HSE06": 2.88, "PBEsol": 3.36}, {"member": "GaN", "r²SCAN": 6.2, "HSE06": 5.98, "PBEsol": 6.46}, {"member": "AlN", "r²SCAN": 5.7, "HSE06": 5.72, "PBEsol": 6.37}, {"member": "4H-SiC", "r²SCAN": 3.77, "HSE06": 3.73, "PBEsol": 4.07}, {"member": "3C-SiC", "r²SCAN": 3.31, "HSE06": 3.33, "PBEsol": 3.65}, {"member": "cubic BN", "r²SCAN": 2.98, "HSE06": 2.71, "PBEsol": 2.74}, {"member": "BAs", "r²SCAN": 7.46, "HSE06": 7.18, "PBEsol": 7.34}, {"member": "diamond", "r²SCAN": 3.06, "HSE06": 2.58, "PBEsol": 3.07}], "agreement": {"all methods": {"on_each_member's_sign": {"agree": 17, "disagree": 0}, "on_each_pair's_order": {"agree": 128, "disagree": 8}}, "HSE06 against r²SCAN": {"on_each_member's_sign": {"agree": 17, "disagree": 0}, "on_each_pair's_order": {"agree": 128, "disagree": 8}, "mean_difference": -0.233, "mean_absolute_difference_as_percent_of_the_mean_size": 5.8, "mean_absolute_difference_in_changes_between_members_as_percent_of_their_mean_size": 11.1}, "PBEsol against r²SCAN": {"on_each_member's_sign": {"agree": 17, "disagree": 0}, "on_each_pair's_order": {"agree": 132, "disagree": 4}, "mean_difference": 0.501, "mean_absolute_difference_as_percent_of_the_mean_size": 5.5, "mean_absolute_difference_in_changes_between_members_as_percent_of_their_mean_size": 7.8}}}, {"quantity": "the fall in the conductivity, as a mean over directions, at 300 K with 1e20 defects per cm³, in per cent", "methods_and_checks": ["Each value is from VASP's force constants in that method, our T-matrix for one defect, and phono3py's Boltzmann equation, with our own sum over the three lowest branches. HSE06 and PBEsol take part of their force constants from r²SCAN, so the three aren't independent. Scattering by free carriers is left out, and for dopants that give them the measured added resistivity is typically four times r²SCAN's. For other impurities r²SCAN's is typically off by a factor of 1.6, either way. Both missed our pass mark of 1.5. Defects nearly always lower the conductivity, so the tally of signs says little here."], "members": [{"member": "In2O3", "r²SCAN": 34.8, "HSE06": 31.8, "PBEsol": 34.6}, {"member": "α-Ga2O3", "r²SCAN": 19.6, "HSE06": 19.3, "PBEsol": 20.2}, {"member": "β-Ga2O3", "r²SCAN": 28.4, "HSE06": 26.5, "PBEsol": 27.0}, {"member": "InAs", "r²SCAN": 37.1}, {"member": "Al2O3", "r²SCAN": 25.7, "HSE06": 25.1, "PBEsol": 25.3}, {"member": "GaAs", "r²SCAN": 42.0, "HSE06": 42.2, "PBEsol": 39.9}, {"member": "MgO", "r²SCAN": 45.5, "HSE06": 47.3, "PBEsol": 47.2}, {"member": "AlAs", "r²SCAN": 62.2, "HSE06": 61.6, "PBEsol": 53.5}, {"member": "GaP", "r²SCAN": 62.5, "HSE06": 62.9, "PBEsol": 60.4}, {"member": "AlP", "r²SCAN": 57.8, "HSE06": 57.8, "PBEsol": 52.7}, {"member": "β-Si3N4", "note": "It's rough in every method, for a reason that its own record gives. Our conductivity of pure β-Si3N4 is 1.5 to 2 times the measured one.", "r²SCAN": 36.6, "HSE06": 37.4, "PBEsol": 35.6}, {"member": "GaN", "r²SCAN": 59.5, "HSE06": 58.4, "PBEsol": 58.8}, {"member": "AlN", "r²SCAN": 65.9, "HSE06": 65.7, "PBEsol": 66.3}, {"member": "4H-SiC", "r²SCAN": 60.8, "HSE06": 62.8, "PBEsol": 62.8}, {"member": "3C-SiC", "r²SCAN": 61.2, "HSE06": 63.2, "PBEsol": 62.8}, {"member": "cubic BN", "r²SCAN": 70.1, "HSE06": 70.5, "PBEsol": 69.8}, {"member": "BAs", "r²SCAN": 91.5, "HSE06": 92.1, "PBEsol": 90.2}, {"member": "diamond", "r²SCAN": 87.3, "HSE06": 86.6, "PBEsol": 87.2}], "agreement": {"margin": 1.0, "all methods": {"on_each_member's_sign": {"agree": 17, "disagree": 0}, "on_each_pair's_order": {"agree": 126, "disagree": 4, "too_close_to_tell": 6}}, "HSE06 against r²SCAN": {"on_each_member's_sign": {"agree": 17, "disagree": 0}, "on_each_pair's_order": {"agree": 129, "disagree": 1, "too_close_to_tell": 6}, "mean_difference": -0.0118, "mean_absolute_difference_as_percent_of_the_mean_size": 1.8, "mean_absolute_difference_in_changes_between_members_as_percent_of_their_mean_size": 6.3}, "PBEsol against r²SCAN": {"on_each_member's_sign": {"agree": 17, "disagree": 0}, "on_each_pair's_order": {"agree": 127, "disagree": 4, "too_close_to_tell": 5}, "mean_difference": -1.01, "mean_absolute_difference_as_percent_of_the_mean_size": 3.3, "mean_absolute_difference_in_changes_between_members_as_percent_of_their_mean_size": 11.3}}}]}